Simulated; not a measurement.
{"formula": "ScCuAu4Al2", "space_group": "R-3m", "property": "electric field gradients and quadrupole couplings", "method": {"name": "r²SCAN", "program": "dft", "known_error": "These runs use's own PAW data, which differ from the ground state's."}, "notes": ["The gradients are for atoms at rest. Vzz is the tensor's principal value of largest size. A coupling is the size of eQVzz/h, for the isotope's tabulated quadrupole moment Q (Stone, IAEA, INDC(NDS)-0833, 2021). A site's number counts its element's sites in the structure's order.", "Spin–orbit coupling is left out, which can move the gradients at and beside Au. In our tests it moved some heavy elements' by next to nothing, and Bi's in Bi₂Se₃ by over half."], "caution": "Some of these results are doubtful; see the notes after them.", "structure": {"cell": {"a": 4.406, "c": 23.823}, "sites": [["Sc", "3a", 0, 0, 0], ["Cu", "3b", 0, 0, 0.5], ["Au", "6c", 0, 0, 0.1285], ["Au", "6c", 0, 0, 0.3891], ["Al", "6c", 0, 0, 0.2449]], "relaxed_in": "r²SCAN", "starting_structure": "a calculated one from the Alexandria database"}, "values": {"sites": {"Sc": {"Vzz_1e21_V_per_m2": -0.43, "asymmetry": 0.0, "isotope": "45Sc", "quadrupole_coupling_size_MHz": 2.3, "highest_NQR_line_MHz": 0.493}, "Cu": {"Vzz_1e21_V_per_m2": null}, "Au1": {"Vzz_1e21_V_per_m2": 1.43, "asymmetry": 0.0, "Vzz_axis": "along c (towards a neighbouring Al)", "isotope": "197Au", "quadrupole_coupling_size_MHz": 18.9, "highest_NQR_line_MHz": 9.44}, "Au2": {"Vzz_1e21_V_per_m2": 5.47, "asymmetry": 0.0, "Vzz_axis": "along c (towards a neighbouring Cu)", "isotope": "197Au", "quadrupole_coupling_size_MHz": 72.4, "highest_NQR_line_MHz": 36.2}, "Al": {"Vzz_1e21_V_per_m2": 1.44, "asymmetry": 0.0, "isotope": "27Al", "quadrupole_coupling_size_MHz": 5.12, "highest_NQR_line_MHz": 1.54}}}, "ground_state": {"method": "r²SCAN", "program": "dft", "energy_above_hull_meV_per_atom": 85, "magnetic_order": "none"}, "notes_on_the_results": {"notes": ["In 10²¹ V/m², Vzz comes out as −0.14 (asymmetry 0.00) at Cu. That isn't given as a value, since it changes much with the k-points.", "At Au1, a coarser mesh of k-points changes the gradient by 16%.", "At Au2, a coarser mesh of k-points changes the gradient by 5%.", "By Löwdin's projections in the DFT code, Au1's d orbitals hold 9.66 electrons, and dxy + dx²−y² − (dxz + dyz)/2 − dz² is +0.01, with z along the axis of Vzz; Au2's d orbitals hold 9.62 electrons, and dxy + dx²−y² − (dxz + dyz)/2 − dz² is −0.05, with z along the axis of Vzz. These counts move charge from anions to cations, so they compare only between sites with like neighbours, and to about 0.03 electron. A positive imbalance makes Vzz more positive, but uneven p orbitals, which aren't counted, often outweigh it.", "The gradient at Au1 and Au2 is less sure than the known error says. Those of linear gold(I) were 11 to 38% too small, and those of square-planar gold(III) up to 1.9 mm/s off, most of all where the measured one is near zero.", "At Sc and Al, a coarser mesh of k-points may change the gradient by up to a quarter, or by 0.04 × 10²¹ V/m² where it is small."]}, "run_times": {"this_property": ["r²SCAN single point with electric field gradients (8 atoms, 3,200 k-points): 64 s on 4 vCPUs (Intel Xeon).", "r²SCAN single point with electric field gradients on a coarser k-mesh as a check (8 atoms, 1,728 k-points): 78 s on 4 vCPUs (Intel Xeon).", "r²SCAN single point (8 atoms, 864 k-points): 13 s on 4 vCPUs (AMD EPYC).", "Together these used 10 vCPU-minutes."]}}